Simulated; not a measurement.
{"formula": "YMnSi2", "space_group": "Cmcm", "property": "relaxed structure and formation energy", "method": {"name": "r²SCAN", "program": "dft", "known_error": "On magnetic metals in our tests, it missed measured formation enthalpies by 0.08 eV per atom and volumes by 2% on average. Its competing phases and elements may have used any of our builds. Put on one zero, their energies agreed within 0.13 meV per atom in nine of ten, but about one magnetic run in fifty ended in another state."}, "notes": ["A learned potential took the relaxation's first steps, and DFT finished it. No distortion of lower symmetry was looked for, except any that an order of spins or orbitals brings, so the crystal may be unstable against one.", "The hull is built from a list of measured and predicted phases of these elements, in the same method. Most of those were relaxed by a learned potential and then loosely by DFT, which in a few left the potential's cell as it was.", "In our tests the cohesive energies of 22 transition metals missed by 0.4 eV per atom on average, and a compound carries its elements' errors in proportion.", "The states at the Fermi level are averaged over about 0.1 eV.", "A label such as Si1 counts that element's sites, in the structure's order.", "The formation energy is relative to hcp Y (ferromagnetic in r²SCAN, unlike the real metal; the moments lower that metal by about 40 meV per Y atom), antiferromagnetic δ-Mn (lower in r²SCAN than its usual form) and diamond Si.", "Our list of phases has no other structure of this formula, so none was compared.", "r²SCAN can give a metal moments that are too large, or that the real one lacks, and can choose the wrong order."], "caution": "Some of these results are doubtful; see the notes after them.", "values": {"formation_energy_eV_per_atom": -0.645, "energy_above_hull_meV_per_atom": 0, "cohesive_energy_eV_per_atom": 4.82, "band_gap_eV": 0.0, "states_at_fermi_level_per_eV_per_atom": 0.27, "unenhanced_sommerfeld_coefficient_mJ_per_K2_per_mol_of_atoms": 0.65, "density_g_per_cm3": 4.94, "volume_Å3_per_atom": 16.8, "magnetic_order": "antiferromagnetic", "kind_of_order_is_decided_in_this_method": false, "net_moment_μB_per_formula_unit": 0.0, "dimensions_of_bonding": 3, "is_polar": false, "nearest_neighbours_Å": {"Si–Si": 2.32, "Mn–Si": 2.37, "Y–Si": 3.0}, "neighbours": {"Y": "10 Si (4 at 3.00, 4 at 3.05 and 2 at 3.08 Å) and 4 Mn (2 at 3.25 and 2 at 3.26 Å)", "Mn": "4 Si (2 at 2.37 and 2 at 2.38 Å), 4 Mn at 2.78 Å and 4 Y (2 at 3.25 and 2 at 3.26 Å)", "Si1": "4 Mn (2 at 2.37 and 2 at 2.38 Å), 1 Si at 2.40 Å and 4 Y at 3.05 Å", "Si2": "3 Si (2 at 2.32 and 1 at 2.40 Å) and 6 Y (4 at 3.00 and 2 at 3.08 Å)"}, "shortest_distances_of_other_pairs_Å": {"Y–Y": 3.93}, "lowest_mixture_of_other_formulas": [{"formula": "Y2Mn3Si5", "space_group": "P4/mnc", "share_of_atoms": 0.357, "formation_energy_eV_per_atom": -0.582, "structure_is_from": "the Materials Project"}, {"formula": "YMn2Si2", "space_group": "I4/mmm", "share_of_atoms": 0.357, "formation_energy_eV_per_atom": -0.631, "structure_is_from": "the Materials Project"}, {"formula": "Y3Si5", "space_group": "P-62c", "share_of_atoms": 0.286, "formation_energy_eV_per_atom": -0.725, "structure_is_from": "our own calculations"}], "energy_above_that_mixture_meV_per_atom": -5}, "structure": {"cell": {"a": 3.931, "b": 17.389, "c": 3.931}, "sites": [["Y", "4c", 0, 0.1007, 0.25], ["Mn", "4c", 0, 0.7494, 0.25], ["Si", "4c", 0, 0.3265, 0.25], ["Si", "4c", 0, 0.4644, 0.25]], "relaxed_in": "r²SCAN", "before_relaxation": {"source": "a guess, made by putting other elements into another crystal's structure, and relaxing or resizing it with learned potentials", "space_group": "Cmcm", "cell": {"a": 3.963, "b": 17.368, "c": 3.912}, "sites": [["Y", "4c", 0, 0.0997, 0.25], ["Mn", "4c", 0, 0.75, 0.25], ["Si", "4c", 0, 0.3274, 0.25], ["Si", "4c", 0, 0.4643, 0.25]]}}, "notes_on_the_results": {"notes": ["The relaxed crystal is itself among the listed phases, one built by analogy with a form of SmMnSi₂.", "The magnetic order is undecided, since the lowest states are too close to rank with confidence.", "It has no gap, as the valence and conduction bands overlap, by at least 0.62 eV."]}, "run_times": {"relaxation_and_ground_state": ["The learned potential PET-OMat, first guess at the structure, which DFT may not use (8 atoms): 11 s on 4 vCPUs (Intel Xeon).", "r²SCAN single point, 9 runs (8 atoms): from 6 s (64 k-points, spin-polarised) to 15 s (320 k-points, spin-polarised, light settings) on 4 vCPUs (AMD EPYC), summing to 1.7 min.", "r²SCAN single point, 17 runs (spin-polarised): from 9 s (8 atoms, 630 k-points) to 49 s (32 atoms, 120 k-points, light settings) on 16 vCPUs (AMD EPYC), summing to 5.0 min.", "r²SCAN relaxation, 7 runs (spin-polarised): from 14 s (8 atoms, 320 k-points, 6 steps) to 35 s (16 atoms, 400 k-points, 5 steps) on 16 vCPUs (AMD EPYC), summing to 3.0 min.", "r²SCAN single point with band energies, 3 runs (16 atoms, 400 k-points, spin-polarised): from 21 s (bands at 28 k-points) to 41 s (bands at 184 k-points) on 16 vCPUs (AMD EPYC), summing to 83 s.", "Together these used 2.6 vCPU-hours."]}}